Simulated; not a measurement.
{"material": "amorphous Al₀.₆Ta₀.₄O₁.₆₃N₀.₁₈ on monolayer MoTe₂", "family": "amorphous insulators on monolayer channels", "design": {"channel": "MoTe2", "host": "Al", "guest": "Ta", "share": 0.4, "nitrogen": 0.1}, "what": "one periodic stack of amorphous Al₀.₆Ta₀.₄O₁.₆₃N₀.₁₈ and monolayer MoTe₂, with two interfaces", "formula": "Al33Mo12Ta22H8N11O92Te24", "method": "A stack is periodic, with one perfect trigonal prismatic sheet of 12 formula units between the two faces of a film of the insulator. The film was melted and quenched alone by the learned potential PET-MAD, with every mass set to 25 u, and four hydrogens on each face, which extra anions balance (two H₂O in an oxide). Restraints kept it within 21 Å, the anions apart, and each hydrogen on an anion near its face. That potential, with D3's dispersion, laid the sheet on the film and set the stack's height. Then r²SCAN+rVV10 relaxed its atoms for up to about eight steps at Γ, and r²SCAN at one other k-point lined up the sheet and the film's middle by the potentials at their atoms. The insulator's edges are medians over 6 cells of the glass alone, which PET-MAD quenched and r²SCAN relaxed. They are from PBE0 with 1/ε∞ of exact exchange, in one snapshot of PET-MAD's zero-point and 300 K vibrations. The sheet is cut from the 2H crystal, as r²SCAN+rVV10 relaxes that. Its edges are the free sheet's in HSE06, each moved as spin–orbit coupling moves r²SCAN's. The code is our DFT code, but for the crystal, the spin–orbit shifts and the glass's ε∞, which are VASP's.", "check_against_measurements": {"summary": "This method failed its check, against 20 barriers for holes by photoemission on MoS₂ and WS₂ of one or more layers. A change of insulator was 1.31 eV off (root mean square), where 0.5 was allowed and predicting no change gives 1.28. The values were 1.0 eV off, and the worst, one each of TiO₂ and ZnO, 2.5 eV. Three changes of channel on silica were 0.95 eV off, against 0.57. Six conduction edges by internal photoemission were from 0.4 eV too low to 1.4 eV too high. These figures are from before hydrogen was tethered to the anions in the melt. The channel's gap, which the barrier for electrons subtracts, is unchecked, as are the density, the permittivity and the bonds.", "properties": {}}, "caveats": ["The barriers rest on the dipoles of the film's faces, which the potential and the assumed amount of hydrogen set, and the standard errors leave that out. The potential feels no long-range field, and nothing keeps a film unpolarised. So a stack's barriers are for the film's middle, between faces whose own can differ by 2 eV. An insulator that is grown on a sheet may meet it quite differently, and its screening of the sheet's gap isn't included.", "A stack has a gap if r²SCAN gives it over 0.3 eV at its one k-point. The others are averaged in, and the mean is unsound if they are the majority.", "By our own rule, a cell is partly crystallised if its cations' strongest Bragg peak is over half a perfect crystal's. Glassy ones have 0.15 to 0.4 of it, and some lie between.", "The hybrid's gaps of these glasses can miss those of real films by about 2 eV either way. Silica's is 9.9 eV against a measured 8.9 (Afanas'ev and Stesmans, 2000).", "The quick quench leaves defects in some films, such as molecules of water, or silicon with under four anions."], "this_stack": {"electron_barrier_ev": 0.267, "hole_barrier_ev": 3.79, "r2scan_gap_at_one_k_point_ev": 1.023}, "mean_of_all_stacks": {"electron_barrier_ev": 0.937, "hole_barrier_ev": 3.118, "percent_with_a_gap": 100.0}, "partly_crystallised": false, "strongest_bragg_peak_of_the_cations": 0.214, "closest_pair_across_without_hydrogen": {"atoms": "Te–O", "angstrom": 2.9}, "hydrogens_on_no_anion": 0, "oxygens_with_two_or_more_hydrogens": 0, "quench_ps": 14.4, "structure_from_learned_potential": {"lattice_angstrom": [[12.271, 0.0, 0.0], [-6.135, 10.627, 0.0], [0.0, 0.0, 28.475]], "sites_fractional": [["Mo", 0.1624, 0.6677, 0.0612], ["Te", 0.8284, 0.334, 0.9978], ["Te", 0.8284, 0.3348, 0.1237], ["Mo", 0.328, 0.0012, 0.0613], ["Te", 0.9968, 0.6694, 0.998], ["Te", 0.9956, 0.6674, 0.1245], ["Mo", 0.1613, 0.1688, 0.0622], ["Te", 0.83, 0.8356, 0.9972], ["Te", 0.8276, 0.834, 0.1239], ["Mo", 0.328, 0.5009, 0.0601], ["Te", 0.9956, 0.168, 0.9983], ["Te", 0.9937, 0.1681, 0.1244], ["Mo", 0.4954, 0.8344, 0.0606], ["Te", 0.1614, 0.5014, 0.9974], ["Te", 0.1627, 0.5012, 0.124], ["Mo", 0.4953, 0.3342, 0.0607], ["Te", 0.1598, 0.0025, 0.9997], ["Te", 0.1618, 0.0011, 0.1248], ["Mo", 0.6633, 0.6683, 0.0597], ["Te", 0.3275, 0.333, 0.9979], ["Te", 0.3299, 0.3361, 0.1241], ["Mo", 0.8279, 0.0009, 0.0609], ["Te", 0.4949, 0.6681, 0.9967], ["Te", 0.497, 0.6666, 0.1218], ["Mo", 0.6611, 0.1674, 0.0608], ["Te", 0.3285, 0.8339, 0.9985], ["Te", 0.3286, 0.8346, 0.124], ["Mo", 0.8297, 0.502, 0.0607], ["Te", 0.4934, 0.1658, 0.9977], ["Te", 0.4949, 0.168, 0.124], ["Mo", 0.9948, 0.8344, 0.0617], ["Te", 0.6622, 0.5001, 0.9972], ["Te", 0.6627, 0.5019, 0.1231], ["Mo", 0.9956, 0.3353, 0.061], ["Te", 0.6614, 0.0006, 0.9973], ["Te", 0.6611, 0.0008, 0.1238], ["O", 0.9406, 0.2038, 0.7941], ["Ta", 0.9771, 0.6574, 0.4985], ["O", 0.1417, 0.191, 0.709], ["N", 0.8619, 0.1152, 0.6975], ["O", 0.2807, 0.0597, 0.8305], ["O", 0.2508, 0.3537, 0.5776], ["O", 0.3098, 0.9139, 0.4232], ["O", 0.3214, 0.5148, 0.6415], ["O", 0.8323, 0.9372, 0.3207], ["Ta", 0.9291, 0.3482, 0.7889], ["O", 0.8169, 0.7298, 0.7281], ["O", 0.3147, 0.7047, 0.3161], ["O", 0.5148, 0.1755, 0.648], ["Al", 0.0726, 0.6847, 0.7303], ["O", 0.0126, 0.9697, 0.6596], ["Al", 0.2398, 0.8292, 0.5629], ["Ta", 0.1716, 0.877, 0.2918], ["O", 0.7873, 0.1171, 0.4529], ["Al", 0.7797, 0.5677, 0.733], ["Ta", 0.1404, 0.6383, 0.3343], ["Al", 0.8705, 0.0635, 0.7603], ["O", 0.5036, 0.1665, 0.7754], ["O", 0.2824, 0.9687, 0.9237], ["Al", 0.3991, 0.1967, 0.8074], ["O", 0.7275, 0.7951, 0.5214], ["Al", 0.8744, 0.4146, 0.3579], ["Al", 0.3223, 0.1247, 0.5452], ["Al", 0.2345, 0.7553, 0.4529], ["Ta", 0.2724, 0.923, 0.8645], ["O", 0.1348, 0.3105, 0.4337], ["O", 0.6941, 0.4004, 0.5801], ["O", 0.1431, 0.8353, 0.6126], ["O", 0.589, 0.4883, 0.3981], ["O", 0.5085, 0.3324, 0.8445], ["Ta", 0.0813, 0.4317, 0.4444], ["Al", 0.4187, 0.456, 0.327], ["N", 0.3178, 0.7863, 0.511], ["N", 0.3848, 0.3172, 0.7722], ["O", 0.7808, 0.6743, 0.447], ["O", 0.7736, 0.725, 0.6136], ["Al", 0.4754, 0.6985, 0.4014], ["N", 0.9816, 0.5019, 0.3111], ["Ta", 0.6829, 0.9155, 0.4811], ["O", 0.9182, 0.3658, 0.4106], ["Ta", 0.6184, 0.2219, 0.599], ["O", 0.0764, 0.3478, 0.6655], ["Al", 0.3929, 0.4299, 0.6168], ["O", 0.3952, 0.3444, 0.664], ["O", 0.8249, 0.6902, 0.3035], ["O", 0.4759, 0.7604, 0.7804], ["O", 0.2296, 0.0295, 0.3397], ["Al", 0.1524, 0.1913, 0.4644], ["Al", 0.1481, 0.642, 0.8274], ["O", 0.7551, 0.2572, 0.3501], ["O", 0.7021, 0.5133, 0.6782], ["N", 0.5463, 0.7156, 0.4623], ["O", 0.2148, 0.504, 0.7409], ["O", 0.0393, 0.9027, 0.2765], ["Ta", 0.3911, 0.6766, 0.502], ["Ta", 0.3132, 0.2426, 0.7139], ["N", 0.0718, 0.8085, 0.4608], ["O", 0.5806, 0.071, 0.5624], ["O", 0.4817, 0.237, 0.5543], ["O", 0.3231, 0.9808, 0.2573], ["O", 0.2124, 0.1005, 0.591], ["O", 0.1914, 0.7008, 0.7685], ["N", 0.8205, 0.7974, 0.8378], ["Al", 0.6605, 0.2869, 0.77], ["O", 0.7803, 0.0393, 0.5352], ["O", 0.7983, 0.9125, 0.4394], ["O", 0.5691, 0.8555, 0.3778], ["O", 0.2549, 0.1955, 0.5103], ["O", 0.61, 0.9146, 0.6336], ["Ta", 0.6993, 0.5726, 0.343], ["Ta", 0.1899, 0.5207, 0.6775], ["O", 0.7017, 0.7289, 0.3691], ["O", 0.8536, 0.6624, 0.5394], ["O", 0.3627, 0.7437, 0.4222], ["O", 0.4542, 0.9634, 0.6996], ["N", 0.1394, 0.7879, 0.356], ["Al", 0.8304, 0.8061, 0.411], ["Al", 0.5631, 0.4014, 0.5478], ["Al", 0.1407, 0.1854, 0.5595], ["O", 0.0866, 0.8354, 0.7261], ["O", 0.6524, 0.2908, 0.4406], ["O", 0.5507, 0.859, 0.5379], ["O", 0.0453, 0.1346, 0.3309], ["O", 0.91, 0.3574, 0.7244], ["O", 0.9219, 0.5839, 0.7489], ["O", 0.356, 0.7002, 0.6963], ["O", 0.9812, 0.3403, 0.4975], ["Al", 0.8431, 0.7954, 0.5589], ["O", 0.7366, 0.9385, 0.7823], ["Ta", 0.1887, 0.1508, 0.3586], ["O", 0.3372, 0.1074, 0.7103], ["O", 0.255, 0.5329, 0.4782], ["O", 0.0349, 0.1533, 0.508], ["Al", 0.6532, 0.6557, 0.4849], ["O", 0.3812, 0.7084, 0.2222], ["Ta", 0.0165, 0.1707, 0.6652], ["Ta", 0.7521, 0.5643, 0.6181], ["O", 0.4114, 0.9042, 0.8541], ["Al", 0.9044, 0.1753, 0.5009], ["N", 0.5795, 0.7858, 0.8659], ["Al", 0.2432, 0.496, 0.5829], ["O", 0.1466, 0.5493, 0.6056], ["O", 0.6639, 0.2098, 0.7176], ["O", 0.9696, 0.9929, 0.7601], ["Al", 0.4604, 0.9472, 0.521], ["Ta", 0.6344, 0.7737, 0.808], ["O", 0.3231, 0.3109, 0.3515], ["Al", 0.3167, 0.6614, 0.7638], ["O", 0.0864, 0.6816, 0.5513], ["Al", 0.0898, 0.9467, 0.6082], ["N", 0.6008, 0.486, 0.4944], ["O", 0.0166, 0.1565, 0.6007], ["O", 0.912, 0.5909, 0.6255], ["O", 0.14, 0.7241, 0.2692], ["O", 0.3496, 0.8282, 0.6072], ["Al", 0.6543, 0.9763, 0.5774], ["O", 0.4361, 0.5909, 0.3563], ["O", 0.2912, 0.6445, 0.8331], ["Al", 0.7998, 0.2263, 0.6894], ["O", 0.5647, 0.4788, 0.3051], ["O", 0.3613, 0.492, 0.2752], ["O", 0.1436, 0.5383, 0.3839], ["O", 0.7594, 0.2331, 0.629], ["O", 0.0335, 0.4844, 0.8265], ["N", 0.1603, 0.0833, 0.421], ["O", 0.3348, 0.988, 0.5388], ["Ta", 0.4456, 0.8462, 0.6589], ["Al", 0.0722, 0.6514, 0.6162], ["Al", 0.6761, 0.8447, 0.337], ["O", 0.1116, 0.6301, 0.678], ["Ta", 0.4146, 0.6614, 0.2814], ["O", 0.3885, 0.6041, 0.5587], ["O", 0.9679, 0.8616, 0.3768], ["Al", 0.5369, 0.443, 0.7943], ["Al", 0.4645, 0.9155, 0.4095], ["O", 0.1328, 0.7578, 0.8574], ["Al", 0.9122, 0.852, 0.3152], ["O", 0.79, 0.4973, 0.372], ["Al", 0.4894, 0.1177, 0.711], ["O", 0.5464, 0.9618, 0.4663], ["Al", 0.4382, 0.7793, 0.844], ["Ta", 0.1456, 0.9092, 0.4073], ["O", 0.0943, 0.6054, 0.4626], ["O", 0.5899, 0.5992, 0.797], ["Ta", 0.966, 0.879, 0.7176], ["O", 0.8504, 0.5083, 0.4712], ["O", 0.5856, 0.7709, 0.2874], ["O", 0.9896, 0.9205, 0.5622], ["O", 0.5631, 0.0669, 0.3875], ["O", 0.5432, 0.487, 0.5928], ["Ta", 0.6897, 0.4643, 0.4431], ["O", 0.7698, 0.2994, 0.8111], ["Ta", 0.7123, 0.1938, 0.4102], ["O", 0.6657, 0.4355, 0.7674], ["H", 0.9442, 0.5174, 0.2819], ["H", 0.3599, 0.9421, 0.2386], ["H", 0.9531, 0.0677, 0.327], ["H", 0.4196, 0.7016, 0.1934], ["H", 0.843, 0.7312, 0.8286], ["H", 0.8946, 0.8826, 0.8287], ["H", 0.5663, 0.3372, 0.8683], ["H", 0.8129, 0.7957, 0.8734]]}, "structure_after_r2scan": {"lattice_angstrom": [[12.271, 0.0, 0.0], [-6.135, 10.627, 0.0], [0.0, 0.0, 28.475]], "sites_fractional": [["Mo", 0.1329, 0.646, 0.0608], ["Te", 0.7986, 0.3133, 0.9973], ["Te", 0.7987, 0.3138, 0.1241], ["Mo", 0.2965, 0.9799, 0.0603], ["Te", 0.9658, 0.6478, 0.9981], ["Te", 0.9652, 0.6465, 0.1237], ["Mo", 0.1321, 0.1467, 0.0614], ["Te", 0.8002, 0.8149, 0.9968], ["Te", 0.7978, 0.8134, 0.124], ["Mo", 0.2956, 0.4775, 0.0601], ["Te", 0.9652, 0.1471, 0.9982], ["Te", 0.9639, 0.1466, 0.1236], ["Mo", 0.4659, 0.8159, 0.0602], ["Te", 0.1312, 0.4802, 0.9968], ["Te", 0.1323, 0.4802, 0.1243], ["Mo", 0.4659, 0.3158, 0.0606], ["Te", 0.1297, 0.9806, 0.9979], ["Te", 0.1318, 0.9803, 0.1246], ["Mo", 0.6354, 0.6469, 0.0596], ["Te", 0.2975, 0.3119, 0.9972], ["Te", 0.2988, 0.314, 0.1241], ["Mo", 0.7964, 0.9788, 0.0605], ["Te", 0.465, 0.6467, 0.9973], ["Te", 0.4666, 0.6455, 0.1205], ["Mo", 0.6332, 0.1469, 0.0608], ["Te", 0.2981, 0.8131, 0.9975], ["Te", 0.2982, 0.8149, 0.1234], ["Mo", 0.7976, 0.4791, 0.0606], ["Te", 0.4657, 0.1474, 0.998], ["Te", 0.4649, 0.1473, 0.1232], ["Mo", 0.9648, 0.8149, 0.0612], ["Te", 0.6325, 0.4793, 0.9966], ["Te", 0.6328, 0.4808, 0.1238], ["Mo", 0.9656, 0.3153, 0.0608], ["Te", 0.6317, 0.9809, 0.9967], ["Te", 0.6314, 0.98, 0.1242], ["O", 0.9477, 0.2093, 0.7937], ["Ta", 0.9817, 0.6613, 0.4987], ["O", 0.1478, 0.1939, 0.7079], ["N", 0.8701, 0.1217, 0.6968], ["O", 0.2809, 0.0625, 0.827], ["O", 0.2574, 0.3597, 0.5769], ["O", 0.3193, 0.9195, 0.4237], ["O", 0.3257, 0.5191, 0.6413], ["O", 0.8414, 0.9392, 0.3223], ["Ta", 0.9371, 0.3542, 0.7887], ["O", 0.8193, 0.7352, 0.728], ["O", 0.325, 0.708, 0.3178], ["O", 0.524, 0.1793, 0.648], ["Al", 0.076, 0.6888, 0.7306], ["O", 0.0156, 0.9748, 0.6585], ["Al", 0.2464, 0.8342, 0.5634], ["Ta", 0.1805, 0.8798, 0.2905], ["O", 0.7936, 0.1189, 0.453], ["Al", 0.7826, 0.5732, 0.7336], ["Ta", 0.1496, 0.6427, 0.3341], ["Al", 0.8789, 0.0697, 0.76], ["O", 0.51, 0.1725, 0.7751], ["O", 0.2845, 0.9773, 0.9214], ["Al", 0.4016, 0.2003, 0.8063], ["O", 0.7346, 0.7989, 0.5216], ["Al", 0.8839, 0.4189, 0.3597], ["Al", 0.3291, 0.1297, 0.5457], ["Al", 0.2376, 0.7596, 0.4541], ["Ta", 0.2749, 0.929, 0.8631], ["O", 0.1426, 0.3166, 0.4345], ["O", 0.7005, 0.4058, 0.5808], ["O", 0.1487, 0.8393, 0.6131], ["O", 0.5988, 0.4952, 0.4001], ["O", 0.5081, 0.3363, 0.8436], ["Ta", 0.0865, 0.4357, 0.4461], ["Al", 0.4265, 0.4622, 0.3257], ["N", 0.323, 0.7909, 0.5117], ["N", 0.391, 0.3216, 0.7696], ["O", 0.7932, 0.6787, 0.4487], ["O", 0.7824, 0.7328, 0.6145], ["Al", 0.4801, 0.7001, 0.4021], ["N", 0.989, 0.504, 0.3124], ["Ta", 0.6898, 0.9185, 0.4805], ["O", 0.9234, 0.3664, 0.4124], ["Ta", 0.6265, 0.2263, 0.5989], ["O", 0.084, 0.3515, 0.6647], ["Al", 0.3998, 0.4376, 0.6163], ["O", 0.4034, 0.3493, 0.6622], ["O", 0.8326, 0.6922, 0.3052], ["O", 0.4824, 0.7675, 0.7783], ["O", 0.2345, 0.0313, 0.3389], ["Al", 0.1611, 0.1961, 0.4639], ["Al", 0.1548, 0.6489, 0.8279], ["O", 0.761, 0.2629, 0.3513], ["O", 0.7072, 0.5192, 0.6783], ["N", 0.5532, 0.7173, 0.4627], ["O", 0.2215, 0.5087, 0.7409], ["O", 0.0466, 0.9036, 0.2763], ["Ta", 0.3986, 0.6825, 0.5028], ["Ta", 0.3201, 0.2464, 0.7118], ["N", 0.0853, 0.81, 0.4598], ["O", 0.5879, 0.0742, 0.5623], ["O", 0.4885, 0.2414, 0.5545], ["O", 0.3341, 0.9845, 0.2583], ["O", 0.2189, 0.1062, 0.5914], ["O", 0.1958, 0.7058, 0.768], ["N", 0.8241, 0.8032, 0.8396], ["Al", 0.667, 0.293, 0.7704], ["O", 0.7857, 0.0411, 0.5349], ["O", 0.8066, 0.9154, 0.4397], ["O", 0.5784, 0.8587, 0.3802], ["O", 0.262, 0.2, 0.5104], ["O", 0.6171, 0.9174, 0.6336], ["Ta", 0.7069, 0.5749, 0.3444], ["Ta", 0.1941, 0.5246, 0.6779], ["O", 0.7105, 0.7315, 0.3708], ["O", 0.8578, 0.6656, 0.5403], ["O", 0.3686, 0.7464, 0.4237], ["O", 0.463, 0.9688, 0.6998], ["N", 0.1505, 0.7942, 0.3556], ["Al", 0.84, 0.809, 0.4119], ["Al", 0.5701, 0.4056, 0.5484], ["Al", 0.1475, 0.191, 0.5591], ["O", 0.089, 0.8391, 0.7249], ["O", 0.6558, 0.291, 0.4415], ["O", 0.5565, 0.8612, 0.5376], ["O", 0.0525, 0.1373, 0.331], ["O", 0.9192, 0.3644, 0.7241], ["O", 0.9248, 0.5879, 0.7487], ["O", 0.36, 0.704, 0.6956], ["O", 0.9864, 0.3419, 0.4989], ["Al", 0.8504, 0.8005, 0.5593], ["O", 0.7427, 0.9435, 0.7797], ["Ta", 0.1981, 0.1558, 0.3573], ["O", 0.3445, 0.1113, 0.7089], ["O", 0.2609, 0.5369, 0.4803], ["O", 0.0415, 0.1549, 0.507], ["Al", 0.6612, 0.6587, 0.4854], ["O", 0.394, 0.7241, 0.2225], ["Ta", 0.0226, 0.1727, 0.664], ["Ta", 0.7575, 0.5703, 0.6183], ["O", 0.4153, 0.9119, 0.8519], ["Al", 0.9109, 0.1768, 0.5009], ["N", 0.5857, 0.7938, 0.8633], ["Al", 0.2477, 0.5007, 0.5829], ["O", 0.1519, 0.5553, 0.6052], ["O", 0.6722, 0.2164, 0.7178], ["O", 0.9773, 0.9981, 0.7597], ["Al", 0.4664, 0.9514, 0.5212], ["Ta", 0.6407, 0.7797, 0.8063], ["O", 0.3319, 0.3159, 0.3499], ["Al", 0.3217, 0.6672, 0.7641], ["O", 0.0904, 0.6872, 0.5515], ["Al", 0.0966, 0.9519, 0.6084], ["N", 0.608, 0.4893, 0.4946], ["O", 0.0223, 0.1633, 0.5991], ["O", 0.9168, 0.595, 0.6259], ["O", 0.147, 0.7247, 0.27], ["O", 0.3588, 0.8376, 0.6076], ["Al", 0.6596, 0.978, 0.5773], ["O", 0.4446, 0.5933, 0.3573], ["O", 0.2996, 0.653, 0.8316], ["Al", 0.8082, 0.2335, 0.6894], ["O", 0.5733, 0.4813, 0.3062], ["O", 0.3736, 0.5019, 0.2739], ["O", 0.1458, 0.5435, 0.3853], ["O", 0.7684, 0.2399, 0.6288], ["O", 0.0422, 0.4907, 0.8258], ["N", 0.171, 0.0895, 0.4201], ["O", 0.341, 0.9929, 0.5386], ["Ta", 0.4531, 0.8512, 0.6594], ["Al", 0.0769, 0.6548, 0.6166], ["Al", 0.6849, 0.8469, 0.3388], ["O", 0.1142, 0.6329, 0.6783], ["Ta", 0.425, 0.6706, 0.2799], ["O", 0.3947, 0.6105, 0.5597], ["O", 0.9773, 0.8646, 0.3778], ["Al", 0.5402, 0.4476, 0.7941], ["Al", 0.4708, 0.9177, 0.4098], ["O", 0.1359, 0.7627, 0.8569], ["Al", 0.9217, 0.8546, 0.3157], ["O", 0.7992, 0.5012, 0.3747], ["Al", 0.4973, 0.1231, 0.7115], ["O", 0.553, 0.9652, 0.4666], ["Al", 0.446, 0.79, 0.8426], ["Ta", 0.157, 0.9153, 0.4068], ["O", 0.0992, 0.6065, 0.4649], ["O", 0.5941, 0.6044, 0.7957], ["Ta", 0.969, 0.8832, 0.7169], ["O", 0.8562, 0.5078, 0.474], ["O", 0.5953, 0.7758, 0.289], ["O", 0.9986, 0.9239, 0.5614], ["O", 0.5681, 0.0685, 0.3869], ["O", 0.5506, 0.4948, 0.5922], ["Ta", 0.6974, 0.4654, 0.4442], ["O", 0.778, 0.3059, 0.8104], ["Ta", 0.7165, 0.195, 0.4103], ["O", 0.6698, 0.4402, 0.7675], ["H", 0.9543, 0.5155, 0.2817], ["H", 0.3716, 0.9531, 0.2363], ["H", 0.9603, 0.0694, 0.3276], ["H", 0.4175, 0.7095, 0.1914], ["H", 0.8471, 0.736, 0.8327], ["H", 0.8999, 0.8875, 0.8309], ["H", 0.5527, 0.3422, 0.8721], ["H", 0.8115, 0.8031, 0.875]]}, "definitions": "The barrier for holes is the channel's valence edge less the insulator's, and that for electrons is the insulator's conduction edge less the channel's. By our own rule, the glass's valence edge passes over one filled level for every 20 anions, which in oxides usually puts it 0.2 to 0.7 eV under the highest, and with nitrogen can put it further. Its conduction edge passes over up to as many empty levels that are spread over fewer than ten atoms.", "run_times": ["r²SCAN and HSE06 on the channel in our DFT code, 2 runs (3 to 12 atoms): 17 to 235 s each on 16 vCPUs (AMD EPYC, Intel Xeon).", "melt, quench and vibrations of the glass with PET-MAD, 6 runs (112 atoms): 1,071 to 1,195 s each on 4 vCPUs (Intel Xeon).", "r²SCAN relaxation of the glass in our DFT code, 6 runs (112 atoms): 168 to 369 s each on 16 vCPUs (AMD EPYC, Intel Xeon).", "levels of the glass in our DFT code, once with HSE06 and twice with dielectric-dependent PBE0, 6 runs (112 atoms): 182 to 324 s each on 16 vCPUs (AMD EPYC).", "melt and quench of the film with PET-MAD, 16 runs (166 atoms): 1,031 to 3,169 s each on 4 vCPUs (AMD EPYC, Intel Xeon).", "relaxation of the sheet on the film with PET-MAD and D3, 16 runs (202 atoms): 475 to 1,408 s each on 4 vCPUs (AMD EPYC, Intel Xeon).", "r²SCAN+rVV10 relaxation of the stack in our DFT code, 16 runs (202 atoms): 98 to 192 s each on 16 vCPUs (AMD EPYC, Intel Xeon)."]}